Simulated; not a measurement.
{"formula": "Rb2KCeF6", "space_group": "P2_1/c", "property": "refractive index and optical absorption", "method": {"name": "r²SCAN+U by independent particles, moved to HSE06's gap, without excitons, local fields, phonons or spin–orbit coupling", "program": "dft", "known_error": "We have no test on magnets, and in our tests on 54 other crystals with direct gaps over 1.2 eV, it missed the refractive index measured below the gap by 3% on average."}, "notes": ["In a magnet one shift for all transitions is crude, and those within an ion's own shell, which colour many such crystals, are missing. r²SCAN+U misplaces the f levels of Ce, so the transitions from or to them are unreliable.", "Spin–orbit coupling, which is left out, splits a partly filled f shell, and may change the gap and this spectrum markedly.", "The onsets share the error of HSE06's gap. We have no test on such magnets, and in our tests on 44 magnetic insulators of 3d metals HSE06 missed the measured gap by 0.7 eV on average.", "The remaining notes are on the crystal's structure and ground state.", "In our tests on UO₂, CeO₂ and CeF₃, the gap in r²SCAN+U was about 1 to 3 eV too narrow (against the measured gaps in Chen and Kaltsoyannis, J. Phys. Chem. C 126, 11426, 2022; Lukens et al., Chemical Science, 2023; and Itoh et al., Journal of Luminescence, 2009).", "r²SCAN+U can choose the wrong magnetic order, or give one to a crystal that really has none."], "caution": "The crystal's structure or ground state is in some doubt; see the notes after the results.", "structure": {"cell": {"a": 6.595, "b": 6.8, "c": 11.34, "beta": 124.57}, "sites": [["Rb", "4e", 0.2283, 0.0509, 0.7464], ["K", "2a", 0, 0, 0], ["Ce", "2d", 0.5, 0, 0.5], ["F", "4e", 0.1717, 0.1897, 0.4503], ["F", "4e", 0.2489, 0.7279, 0.4354], ["F", "4e", 0.3745, 0.0491, 0.2671]], "relaxed_in": "r²SCAN+U (U = 1 eV on Ce)", "starting_structure": "a guess, made by putting other elements into another crystal's structure, and relaxing or resizing it with learned potentials"}, "values": {"refractive_index_at_long_wavelengths": 1.43, "electronic_permittivity": 2.04, "refractive_index_at_589_nm": 1.44, "birefringence_at_long_wavelengths": 0.004, "birefringence_at_589_nm": 0.004, "abbe_number": 82, "onset_of_direct_absorption_at_1_per_μm_eV": 5.44, "onset_above_band_gap_eV": 1.54, "onset_of_direct_absorption_at_10_per_μm_eV": 9.35, "direct_absorption_at_589_nm_per_μm": 0, "efficiency_of_an_ideal_solar_cell_0.5_μm_thick_by_direct_absorption_percent": 0.0}, "ground_state": {"method": "r²SCAN+U", "program": "dft", "energy_above_hull_meV_per_atom": 24, "magnetic_order": "ferromagnetic", "kind_of_order_is_decided_in_this_method": false}, "notes_on_the_results": {"notes": ["Every transition is moved up by 1.53 eV, which makes the least direct gap 3.90 eV, as in HSE06. That is also its band gap.", "The transition across r²SCAN+U's least direct gap, at Γ, is forbidden or nearly so: its Kane energy 2|p|²/m is under 0.01 eV. No transition at that point up to 3.0 eV higher has a mean Kane energy of 1 eV.", "Direct absorption that is under 1 per μm, but can still matter in a thick piece, begins at the least direct gap of 3.90 eV.", "The polarisations' onsets lie close together: their spread, from where one reaches 1 per μm to where all do, is 0.07 eV.", "Up to 11 eV, the mean ε₂, smoothed by 0.1 eV, has peaks of 0.36 at 5.6 eV and 1.1 at 9.6 eV.", "The remaining notes are on the crystal's structure and ground state.", "The magnetic order is undecided, since the lowest states are too close to rank with confidence."]}, "run_times": {"this_property": ["HSE06 single point with band energies (20 atoms, 24 k-points, bands at 5 k-points, spin-polarised): 6.6 min on 16 vCPUs (AMD EPYC).", "r²SCAN+U single point with independent-particle optics, 2 runs (20 atoms, 96 k-points, spin-polarised): 54 s (1 k-point for the optics, 57 empty bands) and 13 min (104 empty bands, k·p interpolation between the k-points) on 16 vCPUs (AMD EPYC).", "Together these used 5.4 vCPU-hours."]}}